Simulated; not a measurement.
{"formula": "AgMg(CO3)2", "space_group": "P-1", "property": "orbital make-up of the electronic states", "method": {"name": "r²SCAN, with Löwdin's projections of the states", "program": "our DFT code", "known_error": "In our tests on 61 crystals, our DFT code and VASP agreed within 0.05 eV on a centre and 1 point on a share nine times in ten, but another choice of orbitals often changes a share by 10 to 60% of itself, and typically moves a centre by 0.1 eV, or by 0.3 for an early metal's d and 0.7 for a metal's p."}, "notes": ["Our DFT code projects the states on free atoms' orbitals, made orthogonal by Löwdin's method, and our own script averages over energy, so counts and shares are approximate.", "A shell's centre is the mean energy of the middle 80% of its filled states, over all its element's atoms, and its marks are the means around their 10% and 90% points. Its count includes its share of the bonds, so a formally empty shell has one too.", "What a shell has below the lowest energy that is counted, as in the 2s bands of N, O and F, is left out, so its count can be short.", "Energies are from the valence-band top, and states are counted down to −12 eV. A shell may have gaps between its marks, so its centre is a mean and needn't be a level. Weight in a distant band can pull a mark far out, and the centre too.", "The shares of the highest filled and the lowest empty state are means over any states that are degenerate with them. Those within 0.3 eV can differ, since a flatter band nearby can outweigh that state.", "The rest of the states lies in shells that aren't named, such as most elements' outer s, or in no orbital, as between the atoms. Most metals' empty p shells aren't projected on, so their neighbours' counts and shares take in part of that weight.", "The remaining notes are on the crystal's structure and ground state.", "r²SCAN can choose the wrong magnetic order, or give one to a crystal that really has none."], "caution": "The crystal's structure or ground state is in some doubt; see the notes after the results.", "values": {"filled_shells": {"Ag 4d": {"electrons_per_atom": 9.5, "centre_eV": -2.74, "lower_mark_eV": -4.7, "upper_mark_eV": -1.0}, "C 2p": {"electrons_per_atom": 1.4, "centre_eV": -6.66, "lower_mark_eV": -7.4, "upper_mark_eV": -4.7}, "O 2p": {"electrons_per_atom": 4.8, "centre_eV": -3.86, "lower_mark_eV": -7.9, "upper_mark_eV": -1.0}}, "shares_within_0.3_eV_of_the_valence_band_top_percent": {"O 2p": 72, "Ag 4d": 25, "the rest": 2}, "shares_within_0.3_eV_of_the_conduction_band_bottom_percent": {"O 2p": 49, "Ag 4d": 46, "C 2p": 1, "the rest": 4}, "shares_of_the_highest_filled_state_percent": {"O 2p": 74, "Ag 4d": 24, "the rest": 2}, "shares_of_the_lowest_empty_state_percent": {"Ag 4d": 49, "O 2p": 46, "C 2p": 1, "the rest": 4}}, "structure": {"cell": {"a": 4.727, "b": 4.796, "c": 5.708, "alpha": 88.63, "beta": 67.77, "gamma": 61.79}, "sites": [["Ag", "1a", 0, 0, 0], ["Mg", "1g", 0, 0.5, 0.5], ["C", "2i", 0.4693, 0.7799, 0.2659], ["O", "2i", 0.2317, 0.0572, 0.2528], ["O", "2i", 0.2439, 0.2466, 0.7366], ["O", "2i", 0.427, 0.5388, 0.2792]], "relaxed_in": "r²SCAN", "starting_structure": "a calculated one from the Alexandria database"}, "ground_state": {"method": "r²SCAN", "program": "our DFT code", "energy_above_hull_meV_per_atom": 7, "magnetic_order": "antiferromagnetic"}, "notes_on_the_results": {"notes": ["The remaining notes are on the crystal's structure and ground state.", "The crystal's relaxation began in space group R-3 with 10 atoms in the primitive cell, and didn't keep that symmetry.", "Without a U, the gap in r²SCAN of a compound with moments on an open d shell can be several times too narrow."]}, "run_times": {"this_property": ["Our DFT code, r²SCAN single point with density of states (20 atoms, 120 k-points, 960-point k-mesh for the density of states, spin-polarised): 96 s on 16 vCPUs (AMD EPYC)."]}}